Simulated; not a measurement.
{"formula": "SrRh2Si2", "space_group": "Fddd", "property": "optical response and colour of a metal", "method": {"name": "r²SCAN", "program": "dft", "known_error": "In our tests on 21 metals, its reflectance near 633 nm missed the measured one by 4 percentage points in the median, but by 19 to 28 in copper, TiN and AuAl₂, and in an earlier test by 38 in VN."}, "notes": ["The spectrum is that of independent particles, without local fields or spin–orbit coupling. The free electrons' damping isn't calculated, but taken as 0.1 eV. The transitions between bands are smeared by 0.1 eV, and their lifetimes, which would smooth peaks and dips, are left out.", "A reflectance is a flat surface's at normal incidence, and the colour is that of its mirror reflection in daylight. They and ε are means over polarisations. The film is free-standing and has that mean ε, and the sunlight is AM1.5G. The sphere is far smaller than the wavelength, and a value for a range is a mean over photon energy.", "The lowest plasmon is taken as the first energy at which ε₁ rises through zero with an ε₂ under 2, or under 5 if that zero is sharp. The strongest peak of energy loss can lie far higher. Over 8 eV ε₁ often grazes zero, so the plasmon can be many eV wide, and another zero could have counted. Its energy hasn't been tested against measurement."], "values": {"unscreened_plasma_energy_of_free_electrons_eV": 2.55, "least_unscreened_plasma_energy_over_polarisations_eV": 1.51, "polarisation_of_plasmon_and_onset": "along c", "lowest_plasmon_eV": 15.4, "interband_onset_eV": null, "reflectance_percent": {"450 nm": 37, "550 nm": 39, "633 nm": 41, "650 nm": 44}, "permittivity_at_633_nm": {"ε1": -0.54, "ε2": 8.6}, "interband_ε2": {"0.5 eV": 53, "0.75 eV": 37, "1 eV": 31, "1.25 eV": 23, "1.5 eV": 13, "2 eV": 8.1, "3 eV": 8.3, "5 eV": 5.8}, "plasmonic_quality_−ε1/ε2_at_633_nm": 0.06, "colour_CIELAB": {"L*": 69, "a*": -1, "b*": 1, "C*": 2}, "sunlight_absorbed_by_an_opaque_piece_percent": 50, "daylight_through_a_10_nm_film_percent": 44, "width_of_hyperbolic_range_eV": 0.0, "absorption_of_a_small_sphere_in_water_um2_per_um3": {"400 to 700 nm": 21, "700 to 1350 nm": 8.0}, "mean_interband_ε2_from_800_to_2500_nm": 29}, "structure": {"origin_choice": 2, "cell": {"a": 6.043, "b": 10.112, "c": 12.563}, "sites": [["Sr", "8a", 0.125, 0.125, 0.125], ["Rh", "16g", 0.125, 0.125, 0.5051], ["Si", "16f", 0.125, 0.444, 0.125]], "relaxed_in": "r²SCAN", "starting_structure": "a calculated one from the Alexandria database"}, "ground_state": {"method": "r²SCAN", "program": "dft", "energy_above_hull_meV_per_atom": 30, "magnetic_order": "none"}, "notes_on_the_results": {"notes": ["The free electrons' plasma energy is 2.55 eV (2.3 along a, 1.5 along b and 3.5 along c). The plasmon is given for light polarised along c, where the crystal conducts best. That polarisation's ε₁ first rises through zero at 3.15 eV, but with an ε₂ of 8.0 that is too damped to count as a plasmon. The lowest zero that is sharp, or has little loss, is the plasmon at 15.40 eV.", "For light polarised along c, the ε₂ of the transitions between bands is already over 1 at 0.3 eV, the lowest energy that is looked at, so no onset is given. A clear window, in which it stays under 1 just above the plasmon, is looked for only where the plasmon lies under 5 eV.", "At 633 nm, by axis, ε is −0.38 + 7.4i along a, 3.3 + 7.3i along b and −4.6 + 11i along c. Depending on the polarisation, it reflects 38% along a, 31% along b and 54% along c, a contrast of 23 points.", "Between 0.5 and 5 eV, a small sphere of it in water absorbs with its most prominent peak at 1.96 eV, where its cross-section for each volume is 19 μm² per μm³ and ε is −0.36 + 7.4i for the polarisation that absorbs most. By 5 eV that cross-section has risen further, to 47. The sphere's plasmon needs ε₁ near −3.5 and a small ε₂.", "From 1.44 eV to 3.14 eV, ε₁ is negative for one polarisation and positive for another, and that is the widest of several such stretches. But to count as hyperbolic it has to be larger in size than ε₂ in both, and no such range is 0.05 eV wide. Within that stretch it comes nearest at 1.95 eV, where ε is −0.48 + 7.6i along a, 3.2 + 7.5i along b and −4.7 + 11i along c.", "The remaining notes are on the crystal's structure and ground state.", "The crystal lies 30 meV per atom above another structure of this formula, one built by analogy with a form of SrRh₂Ge₂, in space group I4/mmm."]}, "run_times": {"this_property": ["r²SCAN single point with independent-particle optics (10 atoms, 360 k-points, 139 bands, k·p interpolation between the k-points): 2.0 min on 4 vCPUs (AMD EPYC)."]}}